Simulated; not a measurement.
{"title": "The resistivity that dilute La adds to W", "method": "Plane-wave PAW DFT in our DFT code, at 570 eV with a Fermi–Dirac smearing of 0.1 eV. In a small cell of 64 sites, r²SCAN relaxed each defect from one or more shaken starts with no symmetry, and the lowest end was searched for lower electronic and magnetic states in each functional but LAK, which is run without spin, and only where r²SCAN finds no moment. A moment that gains under 0.01 eV is dropped. That form, and up to two within 0.2 eV of it, were then relaxed with their symmetry held in a large cell of 216 sites at the crystal's own lattice, which chose between them. The resistivity is that of a lone defect in the infinite metal, to all orders in the large cell's self-consistent potential (on 4×4×4 k-points), and is averaged over its equivalent sites and orientations. One at.% is one defect for each 100 of the crystal's atoms. PBEsol, RPBE and LAK take the same structure, scaled to their own volume of the crystal. It's the cold, dilute limit, with no phonons, clusters or Kondo effect, and with no spin–orbit coupling unless that is named.", "our tests": "In our r²SCAN tests on about ten symmetric defects in six good metals, a denser mesh or a smearing of 0.04 eV changed the resistivity by at most 2%, and a cell of half the size by at most 4% (or 5% for one very weak scatterer). On 28 impurities' places, about twice as many fresh starts of the same kinds found nothing lower by more than about 0.01 eV, but other kinds of start often did. The functionals' spread is no bound on the error. Where H, B, C, N, O, F, P, S, Cl or Ar stands for a host atom, it was also searched from farther off that site. That found a lower form or pair at about one site in five, as their records say. Other guests had that search only in a few roomy hosts. About 600 of the searched sites also had a wider search in VASP, which led to a still lower form or pair at about 4% of them, so some of the rest probably have one too.", "lab check": "This method passed its lab check on elemental metals. The main method differed from the measured residual resistivities of 67 solutes and vacancies, in 12 elemental metals, by 30% on average, where our limit for passing is 35%. The 6 vacancies were off by a factor of 1.6 on average (5 too high), and the 12 solutes in cobalt by a factor of 1.6 on average (11 too low). The worst was a magnetic solute, too low by a factor of 4.9 in r²SCAN, but within a quarter in three other functionals. The main method differed from 6 less certain values, among them Ru's only two, by a factor of 2.3 on average. We found no measurement for Rh, Ir or a compound.", "host": {"formula": "W", "structure": "bcc", "space group": "Im-3m (229)", "a, b and c in r²SCAN, Å": [3.169, 3.169, 3.169]}, "defects": [{"defect": "La on the W site", "the added resistivity in the dilute limit, in µΩ·cm per at.%, as a mean over directions": {"r²SCAN": 7.66, "PBEsol": 6.54, "RPBE": 6.98, "LAK": 10.3}, "the methods' range, as % of their mean": 48, "that resistivity from the small cell, in r²SCAN": {"relaxed": 7.43, "with the host's atoms left on their sites": 7.03, "relaxed, with spin–orbit coupling": 11.2}, "the relaxed defect, in r²SCAN": {"nearest atoms' distances from it, Å (and those of their sites in the perfect crystal)": ["8 W at 2.79 (2.74)", "6 W at 3.25 (3.17)"], "largest move of a host atom, Å": 0.08, "swelling of the crystal at a fixed number of sites, Å³, from the stress": 7.7, "Bader charge, e": 0.41}, "search": {"starts": 1}, "doubts": ["Some of these results are doubtful; see the notes after them."], "notes_on_the_results": {"doubts": ["Spin–orbit coupling, which these values lack, raises the small cell's by 51%."]}}], "series": ["The resistivity of La in place of an atom in conductors for wiring", "The resistivity of foreign atoms on the W site of W"], "structures, in r²SCAN": {"crystal": {"primitive vectors, Å": [[-1.5845, 1.5845, 1.5845], [1.5845, -1.5845, 1.5845], [1.5845, 1.5845, -1.5845]], "atoms, Å": ["W 0 0 0"], "supercell, in primitive vectors": [[6, 0, 0], [0, 6, 0], [0, 0, 6]]}, "La on the W site": {"place in the crystal, Å": [0.0, 0.0, 0.0], "nearest atoms, from there": ["La 0 0 0", "W 1.613 1.613 -1.613", "W -1.613 -1.613 1.613", "W 1.613 -1.613 1.613", "W -1.613 1.613 -1.613", "W -1.613 1.613 1.613", "W 1.613 1.613 1.613", "W 1.613 -1.613 -1.613", "W -1.613 -1.613 -1.613", "W 3.246 0 0", "W -3.246 0 0", "W 0 3.246 0", "W 0 0 3.246", "W 0 -3.246 0", "W 0 0 -3.246", "W 0 -3.179 3.179", "W 0 3.179 -3.179", "W -3.179 0 3.179", "W 3.179 3.179 0", "W 3.179 0 3.179", "W -3.179 3.179 0", "W 0 3.179 3.179", "W 0 -3.179 -3.179", "W 3.179 0 -3.179", "W 3.179 -3.179 0", "W -3.179 0 -3.179", "W -3.179 -3.179 0"]}}, "run_times": ["r²SCAN relaxation of the perfect crystal in our DFT code (1 atoms): 5 s on 8 vCPUs (AMD EPYC).", "r²SCAN relaxations from several starts, without symmetry, in our DFT code (64 atoms): 880 s on 16 vCPUs (Intel Xeon 6975P-C).", "r²SCAN search for lower electronic states in our DFT code (64 atoms): 662 s on 16 vCPUs (Intel Xeon).", "PBEsol stresses of the perfect crystal, for its volume, in our DFT code (1 atoms): 7 s on 8 vCPUs (AMD EPYC).", "PBEsol search for lower electronic states in our DFT code (64 atoms): 480 s on 16 vCPUs (Intel Xeon).", "RPBE stresses of the perfect crystal, for its volume, in our DFT code (1 atoms): 7 s on 8 vCPUs (AMD EPYC).", "RPBE search for lower electronic states in our DFT code (64 atoms): 332 s on 16 vCPUs (Intel Xeon).", "r²SCAN relaxation in our DFT code (216 atoms): 332 s on 16 vCPUs (AMD EPYC 9755).", "r²SCAN residual resistivity in our DFT code, 3 runs (64 to 216 atoms): 49 to 524 s each on 16 vCPUs (AMD EPYC, Intel Xeon, Intel Xeon 6975P-C).", "PBEsol residual resistivity in our DFT code (216 atoms): 315 s on 16 vCPUs (AMD EPYC).", "RPBE residual resistivity in our DFT code (216 atoms): 461 s on 16 vCPUs (Intel Xeon 6975P-C).", "LAK stresses of the perfect crystal, for its volume, in our DFT code (1 atoms): 7 s on 8 vCPUs (AMD EPYC).", "LAK residual resistivity in our DFT code, in which at least one calculation stopped for want of memory: 466 s on 16 vCPUs (AMD EPYC 9755).", "LAK residual resistivity in our DFT code (216 atoms): 31 s on one H100.", "r²SCAN+SOC residual resistivity in our DFT code (64 atoms): 422 s on 16 vCPUs (Intel Xeon 6975P-C).", "r²SCAN single point on the perfect supercell in our DFT code, 2 runs (64 to 216 atoms): 17 to 57 s each on 16 vCPUs (AMD EPYC).", "PBEsol single point on the perfect supercell in our DFT code (216 atoms): 54 s on 16 vCPUs (AMD EPYC).", "RPBE single point on the perfect supercell in our DFT code (216 atoms): 72 s on 16 vCPUs (AMD EPYC).", "r²SCAN stresses of the perfect crystal, for its volume, in our DFT code (1 atoms): 6 s on 8 vCPUs (AMD EPYC)."]}